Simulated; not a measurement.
{"material": "amorphous Nb₅₈Zr₄₂ oxide", "family": "optical oxide films and glasses", "design": {"base": "Nb", "second": "Zr", "second_percent": 42, "third": null, "third_percent": 0, "fourth": null, "fourth_percent": 0}, "nominal_atomic_percent": {"Nb": 17.63, "O": 69.6, "Zr": 12.77}, "method": "The learned potential PET-MAD-S 1.6 cooled 6 melts of about 102 atoms (starting temperature 3700 to 4200 K) at 82 to 93 K/ps, with its pressure corrected to DFT's, to 45% of their starting temperature, and then to 300 K in a few ps. r²SCAN+rVV10 then relaxed each glass's atoms and volume at 0 K. Springs kept the hot anions from pairing. So fast a quench leaves more disorder than a real glass has, and the composition may really crystallise or unmix. VASP then calculated the cells in r²SCAN+rVV10 at one k-point, without spin. A cell counts as relaxed if no force is over 0.15 eV/Å. A learned potential proposes how the ions follow a strain or a field, and directions in which it slides are pinned. That can leave one cell's modulus a fifth too high. The moduli are Voigt's averages, an upper bound. Neighbours are counted within 1.32 times the cation's usual distance to its three nearest anions, and their means are over the cations. The mean bond length averages each kind of bond's median. The formation energy is from the elements' crystals and molecules, whose runs had their own cutoff and k-meshes, with no correction. The electrons' responses are plain r²SCAN's. The spectrum is of independent electrons on a finer mesh, with the empty bands raised by HSE06's shift. Tauc's line is fitted where α is 30,000 to 200,000 per cm, and no gap is given where it ends well below the cells' lowest transitions. The index is at 633 nm, from ε∞ in a finite field, with that spectrum's dispersion.", "check_against_measurements": {"summary": "Against measurements on dense films and bulk glasses of oxides and oxynitrides, this method's mean error, and its root-mean-square error in a change, were: density 1% low and 5% (45 cases); Young's modulus 18% low and 21% (29 cases); index 1% high and 3% (34 cases); dielectric constant κ 3% low and 37% (76 cases); Tauc gap 13% low and 23% (31 cases, and 1 with no value). Over amorphous materials of all sorts, they were 1% high and 2% for 50 bond lengths, and 1% high and 13% for 53 coordination numbers. No formation energy or thermal conductivity was compared.", "properties": {"density": {"bar": "met", "least_change_taken_as_resolved": "12%"}, "Young's modulus": {"bar": "missed, with an error in a change of 21% (23% among films), against a bar of 11% and 64% for predicting no change", "least_change_taken_as_resolved": "26%"}, "refractive index": {"bar": "missed, with an error in a change of 4.1% among films, against a bar of 3.5% and 19% for predicting no change", "least_change_taken_as_resolved": "7%"}, "dielectric constant κ": {"bar": "missed, with an error in a change of 37% (45% among films), against a bar of 15% and 90% for predicting no change", "least_change_taken_as_resolved": "57%"}, "Tauc gap": {"bar": "missed, with an error in a change of 23%, against a bar of 9% and 39% for predicting no change", "least_change_taken_as_resolved": "26%"}, "mean bond length": {"bar": "missed, with an error in a change of 2.7% among films, against a bar of 2% and 22% for predicting no change", "least_change_taken_as_resolved": "4%"}, "mean coordination number": {"bar": "missed, with an error in a change of 13% (15% among films), against a bar of 10% and 69% for predicting no change", "least_change_taken_as_resolved": "17%"}}}, "known_limit": "In the comparison with measurements, five of nine films with much La or Zr had a calculated κ of 1.6 to 1.8 times the measured one, though two of LaLuO₃ had a third too little. So a rise in κ that comes from adding either may not be real.", "density_g_per_cm3": {"mean": 4.774, "standard_error": 0.048, "cells": 6}, "youngs_modulus_gpa": {"mean": 91.534, "standard_error": 4.304, "cells": 6}, "refractive_index": {"mean": 2.177, "standard_error": 0.017, "cells": 4}, "static_dielectric_constant": {"mean": 21.356, "standard_error": 0.84, "cells": 4}, "tauc_gap_ev": {"mean": 4.329, "standard_error": 0.064, "cells": 4}, "mean_coordination": {"mean": 6.07, "standard_error": 0.031, "cells": 6}, "mean_bond_length_angstrom": {"mean": 2.041, "standard_error": 0.003, "cells": 6}, "formation_energy_ev_per_atom": {"mean": -3.162, "standard_error": 0.003, "cells": 6}, "reuss_lower_bound_on_youngs_modulus_gpa": 75.678, "neighbours": {"Nb": {"O": {"number": 5.731, "median_distance_angstrom": 1.97}}, "O": {"Nb": {"number": 1.453, "median_distance_angstrom": 1.97}, "Zr": {"number": 1.197, "median_distance_angstrom": 2.127}}, "Zr": {"O": {"number": 6.538, "median_distance_angstrom": 2.127}}}, "spectrum": {"note": "Near and below the gap it includes the defect states that so fast a quench leaves.", "photon_energy_ev": [3.3, 3.8, 4.3, 4.8, 5.3, 5.8, 6.3, 6.8, 7.3], "epsilon_2": [0.0, 0.0, 0.065, 0.587, 2.217, 4.237, 5.415, 5.766, 5.669]}, "notes_on_the_results": {"remarks": ["HSE06's highest filled and lowest empty levels at Γ, which may be a defect's, lie 4.02, 4.29, 4.07, 3.90 eV apart in the cells. It puts the six levels on each side of the gap 1.08 eV further apart, on average, than r²SCAN does.", "Tauc's line is fitted to the cells' mean r²SCAN spectrum of independent electrons, raised by that much, where α is 30,000 to 200,000 cm⁻¹. α first reaches 10,000 cm⁻¹ at 4.45 eV and 100,000 cm⁻¹ at 5.05 eV.", "The cells' own indices are 2.208, 2.192, 2.127, 2.179, and those cells' mean density is 4.797 g/cm³."]}, "run_times": ["melt and quench on the learned potential PET-MAD-S 1.6 (with VASP's single points, to correct its pressure), 6 runs (102 atoms): 8,045 to 9,606 s each on 4 vCPUs (AMD EPYC).", "r²SCAN+rVV10 relaxation in VASP, 6 runs (102 atoms): 293 to 1,374 s each on 16 vCPUs (AMD EPYC, Intel Xeon).", "r²SCAN response to a field in VASP, 4 runs (102 atoms): 1,147 to 5,376 s each on 16 vCPUs (AMD EPYC, Intel Xeon).", "r²SCAN response to a field in VASP (again, by damped steps, as the Born charges had missed their sum rule), 2 runs (102 atoms): 4,149 to 8,123 s each on 16 vCPUs (AMD EPYC, Intel Xeon).", "r²SCAN+rVV10 force constants in VASP, 4 runs (102 atoms): 280 to 1,205 s each on 16 vCPUs (AMD EPYC, Intel Xeon).", "r²SCAN+rVV10 elastic constants in VASP, 6 runs (102 atoms): 803 to 1,798 s each on 16 vCPUs (AMD EPYC, Intel Xeon).", "HSE06 levels in VASP, 4 runs (102 atoms): 254 to 416 s each on 16 vCPUs (AMD EPYC, Intel Xeon).", "r²SCAN optical spectrum in VASP, 4 runs (102 atoms): 563 to 1,286 s each on 16 vCPUs (AMD EPYC, Intel Xeon)."]}